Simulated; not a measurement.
{"formula": "CdSiAs2", "space_group": "I-42d", "property": "point defect", "of": {"defect": "interstitial Si"}, "method": {"name": "HSE06 supercell at one k-point, with the atoms held where r²SCAN left them after a search in PBEsol, and corrected for its size", "program": "VASP 6.6.1, with our DFT code for the band gap and the permittivities, our DFT code for the step to the valence-band top, and pydefect 0.10.1 for the correction", "known_error": "This sort of defect wasn't checked systematically, but donors' levels deeper than 0.1 eV were 0.3 eV from measured ones on average, and anion vacancies' 0.5 eV. Any check of this hybrid's levels against measurement, here or in the notes, used r²SCAN's step from the supercell's highest filled level to the valence-band top. None was repeated with the hybrid's own step, which is used here. That step is calculated in our DFT code, and is taken to be the same in VASP."}, "notes": ["Charges from +4 to −2 were calculated, in a supercell of 48 atoms whose images lie 10.8 Å apart. There, at one mean-value k-point, away from Γ, VASP relaxed 27 defect structures with PBEsol, and then, with r²SCAN, the best at each charge that the defect held. A relaxation stops, often at its first step in the second functional, once it is predicted to gain under 4 meV more in the first or 8 meV in the second, and that gain is counted. One that runs out of steps may have up to 50 meV left. The size correction (after Kumagai and Oba) uses a static permittivity of 13.5 to 14.1 by axis."], "caution": "Some of these results are doubtful; see the notes after them.", "structure": {"cell": {"a": 5.918, "c": 10.937}, "sites": [["Cd", "4a", 0, 0, 0], ["Si", "4b", 0, 0, 0.5], ["As", "8d", 0.2905, 0.25, 0.125]], "relaxed_in": "r²SCAN", "starting_structure": "a calculated one from the Materials Project"}, "values": {"host_band_gap_eV": 1.43, "stable_charges": [2, 1, 0], "transition_levels": [{"charges": "+2/+1", "above_valence_band_eV": 0.48, "below_conduction_band_eV": 0.95}, {"charges": "+1/0", "above_valence_band_eV": 0.71, "below_conduction_band_eV": 0.71}]}, "ground_state": {"method": "r²SCAN", "program": "our DFT code", "energy_above_hull_meV_per_atom": 0, "magnetic_order": "none"}, "notes_on_the_results": {"notes": ["VASP then ran HSE06 on seven of the defect's structures and on the perfect cell, with the atoms held. Those are the states that were stable in r²SCAN or might become so, and the hybrid hasn't tested any other charge. The valence-band top is the perfect cell's highest level, moved by HSE06's own step from its k-point to the true top, and the gap of 1.4 eV is HSE06's by our DFT code. The step from the perfect cell's highest filled level to the valence-band top is 0.41 eV, by two HSE06 runs in our DFT code on r²SCAN's structures: the perfect supercell at its one k-point, and the crystal's own cell on a k-mesh. Having only one k-point shifts that level, usually downwards through the exact exchange, and counting the step from it cancels that error.", "As the Fermi level rises through the gap, the defect's charge goes from +2 to +1, then 0. (+2/+1) lies 0.48 eV above the valence-band top and 0.95 eV below the conduction-band bottom. (+1/0) lies 0.71 eV above the valence-band top and 0.71 eV below the conduction-band bottom. No negative state was found to be stable in the gap (though the crossing (0/−1) lies only 0.18 eV inside the conduction band).", "Counting from the valence-band top, the study from r²SCAN's energies, in the same gap, has (+2/+1) at 0.35 eV; (+1/0) at 0.73 eV.", "At a charge of +2, it has 2 Si at 2.70 Å, 6 As at 2.73 to 2.98 Å and 2 Cd at 2.76 Å. At a charge of +1, with one unpaired electron and 60% of the atoms' spin on two As and one Si, it has 2 Si at 2.30 to 2.38 Å, 1 As at 2.36 Å and 1 Cd at 2.69 Å, and one As atom has moved 2.3 Å away from it. At a charge of 0, it has 2 Si at 2.28 to 2.37 Å, 1 As at 2.37 Å and 1 Cd at 2.60 Å, and one As atom has moved 2.3 Å away from it.", "Each charge's spin was chosen in PBEsol, at a k-point that splits degenerate levels, so a higher one may be the true one. Only its likeliest places were calculated, so a lower one may have been missed. At a charge of +1 and 0 it has pushed one As so far that it may have taken that atom's site, and left that atom as the interstitial. The two may then cost less apart. Only the nearest neighbours are listed, so longer bonds may be left out.", "The charge +1 is stable by only 0.11 eV, which is within this method's error, so it may not be stable at all.", "The remaining notes are on the crystal's structure and ground state.", "At its size, the gap in r²SCAN is typically 20 to 40% too narrow, by our tests, and can be under half the real one."]}, "run_times": {"this_property": ["Our DFT code, r²SCAN single point (8 atoms, 75 k-points): 4 s on 4 vCPUs (AMD EPYC).", "Our DFT code, HSE06 single point with band energies (8 atoms, 75 k-points, bands at 4 k-points): 55 s on 16 vCPUs (Intel Xeon).", "Our DFT code, r²SCAN single point with band energies (8 atoms, 5×5×5 k-mesh, bands at 4 k-points): 9 s on 4 vCPUs (AMD EPYC).", "Our DFT code, r²SCAN DFPT Γ-point phonons, permittivity and Born charges with their ground state (8 atoms, 147 k-points, 147-point k-mesh for the density and further k-points of its own for the field's response): 3.1 min on 4 vCPUs (Intel Xeon 6975P-C).", "pydefect, finite-size charge corrections, 33 runs: 2 to 3 s each on 4 vCPUs, summing to 71 s.", "Our DFT code, HSE06 single point of the perfect supercell for the step to the valence-band top (48 atoms, 1 k-point): 12 s on 16 vCPUs (Intel Xeon).", "Our DFT code, HSE06 single point with band edges for the step to the valence-band top (8 atoms, 125 k-points): 12 s on 16 vCPUs (Intel Xeon).", "Its runs, timed or not, include those on the perfect crystal, and the semilocal search for the defect's structures."]}}